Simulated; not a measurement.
{"formula": "C8H19ClGaN", "space_group": "P-1", "property": "electric field gradients and quadrupole couplings", "method": {"name": "r²SCAN+rVV10", "program": "dft", "known_error": "In our tests on 74 crystals, 83 quadrupole couplings of various elements lay typically 10% from the measured ones, and within 25% four times in five, though small ones can be far off."}, "notes": ["The gradients are for atoms at rest. Vzz is the tensor's principal value of largest size. A coupling is the size of eQVzz/h, for the isotope's tabulated quadrupole moment Q (Stone, IAEA, INDC(NDS)-0833, 2021). A site's number counts its element's sites in the structure's order.", "Our tests had no ²H, and no ¹⁴N in a molecule. Where water or a CH₃, NH₃ or NH₄ group turns, a measured coupling is an average, and can be far smaller.", "The remaining notes are on the crystal's structure and ground state.", "In a crystal of molecules, the gap in r²SCAN+rVV10 was typically 35 to 45% narrower than by G₀W₀ in our tests."], "caution": "Some of these results are doubtful; see the notes after them.", "structure": {"cell": {"a": 7.412, "b": 8.759, "c": 8.881, "alpha": 85.07, "beta": 74.39, "gamma": 69.51}, "sites": [["N", "2i", 0.1579, 0.395, 0.3878], ["H", "2i", 0.0276, 0.6508, 0.7298], ["H", "2i", 0.0233, 0.8279, -0.0056], ["H", "2i", 0.1099, 0.0109, 0.6779], ["H", "2i", 0.1544, 0.6275, 0.0433], ["H", "2i", 0.1834, 0.7954, 0.1188], ["H", "2i", 0.1766, 0.4252, 0.8631], ["H", "2i", 0.1803, 0.0782, 0.3623], ["H", "2i", 0.1857, 0.0822, 0.1631], ["H", "2i", 0.1912, 0.3698, 0.146], ["H", "2i", 0.2564, -0.0141, 0.8119], ["H", "2i", 0.3063, 0.2227, 0.9078], ["H", "2i", 0.3389, 0.0468, 0.6181], ["H", "2i", 0.3756, 0.298, 0.7191], ["H", "2i", 0.3912, 0.0936, 0.2188], ["H", "2i", 0.3467, 0.6466, 0.751], ["H", "2i", 0.3792, 0.4162, 0.4813], ["H", "2i", 0.428, 0.2189, 0.4161], ["H", "2i", 0.4494, 0.5096, 0.202], ["H", "2i", 0.4851, 0.6937, 0.8618], ["Ga", "2i", 0.0114, 0.6375, 0.4015], ["C", "2i", 0.0754, 0.7517, 0.0896], ["C", "2i", 0.1012, 0.2387, 0.7698], ["C", "2i", 0.1323, 0.3171, 0.2563], ["C", "2i", 0.2067, 0.0611, 0.7153], ["C", "2i", 0.2289, 0.1327, 0.2504], ["C", "2i", 0.2474, 0.301, 0.8161], ["C", "2i", 0.3713, 0.3481, 0.3874], ["C", "2i", 0.4965, 0.6185, 0.7655], ["Cl", "2i", 0.22, 0.7462, 0.4509]], "relaxed_in": "r²SCAN+rVV10", "starting_structure": "a measured one from the Crystallography Open Database"}, "values": {"sites": {"N": {"Vzz_1e21_V_per_m2": -5.3, "asymmetry": 0.86, "isotope": "14N", "quadrupole_coupling_size_MHz": 2.62, "highest_NQR_line_MHz": 2.53}, "H1": {"Vzz_1e21_V_per_m2": 2.71, "asymmetry": 0.07, "isotope": "2H", "quadrupole_coupling_size_MHz": 0.187, "highest_NQR_line_MHz": 0.144}, "H2": {"Vzz_1e21_V_per_m2": 2.73, "asymmetry": 0.03, "isotope": "2H", "quadrupole_coupling_size_MHz": 0.189, "highest_NQR_line_MHz": 0.143}, "H3": {"Vzz_1e21_V_per_m2": 2.75, "asymmetry": 0.02, "isotope": "2H", "quadrupole_coupling_size_MHz": 0.19, "highest_NQR_line_MHz": 0.144}, "H4": {"Vzz_1e21_V_per_m2": 2.8, "asymmetry": 0.03, "isotope": "2H", "quadrupole_coupling_size_MHz": 0.194, "highest_NQR_line_MHz": 0.146}, "H5": {"Vzz_1e21_V_per_m2": 2.76, "asymmetry": 0.02, "isotope": "2H", "quadrupole_coupling_size_MHz": 0.191, "highest_NQR_line_MHz": 0.144}, "H6": {"Vzz_1e21_V_per_m2": 2.81, "asymmetry": 0.02, "isotope": "2H", "quadrupole_coupling_size_MHz": 0.194, "highest_NQR_line_MHz": 0.147}, "H7": {"Vzz_1e21_V_per_m2": 2.76, "asymmetry": 0.02, "isotope": "2H", "quadrupole_coupling_size_MHz": 0.191, "highest_NQR_line_MHz": 0.144}, "H8": {"Vzz_1e21_V_per_m2": 2.83, "asymmetry": 0.03, "isotope": "2H", "quadrupole_coupling_size_MHz": 0.196, "highest_NQR_line_MHz": 0.148}, "H9": {"Vzz_1e21_V_per_m2": 2.7, "asymmetry": 0.05, "isotope": "2H", "quadrupole_coupling_size_MHz": 0.187, "highest_NQR_line_MHz": 0.142}, "H10": {"Vzz_1e21_V_per_m2": 2.71, "asymmetry": 0.03, "isotope": "2H", "quadrupole_coupling_size_MHz": 0.187, "highest_NQR_line_MHz": 0.142}, "H11": {"Vzz_1e21_V_per_m2": 2.71, "asymmetry": 0.03, "isotope": "2H", "quadrupole_coupling_size_MHz": 0.187, "highest_NQR_line_MHz": 0.142}, "H12": {"Vzz_1e21_V_per_m2": 2.8, "asymmetry": 0.03, "isotope": "2H", "quadrupole_coupling_size_MHz": 0.193, "highest_NQR_line_MHz": 0.147}, "H13": {"Vzz_1e21_V_per_m2": 2.76, "asymmetry": 0.02, "isotope": "2H", "quadrupole_coupling_size_MHz": 0.191, "highest_NQR_line_MHz": 0.144}, "H14": {"Vzz_1e21_V_per_m2": 2.82, "asymmetry": 0.02, "isotope": "2H", "quadrupole_coupling_size_MHz": 0.195, "highest_NQR_line_MHz": 0.147}, "H15": {"Vzz_1e21_V_per_m2": 2.82, "asymmetry": 0.02, "isotope": "2H", "quadrupole_coupling_size_MHz": 0.195, "highest_NQR_line_MHz": 0.147}, "H16": {"Vzz_1e21_V_per_m2": 2.7, "asymmetry": 0.07, "isotope": "2H", "quadrupole_coupling_size_MHz": 0.187, "highest_NQR_line_MHz": 0.143}, "H17": {"Vzz_1e21_V_per_m2": 2.71, "asymmetry": 0.05, "isotope": "2H", "quadrupole_coupling_size_MHz": 0.187, "highest_NQR_line_MHz": 0.143}, "H18": {"Vzz_1e21_V_per_m2": 2.78, "asymmetry": 0.03, "isotope": "2H", "quadrupole_coupling_size_MHz": 0.192, "highest_NQR_line_MHz": 0.145}, "H19": {"Vzz_1e21_V_per_m2": 2.82, "asymmetry": 0.02, "isotope": "2H", "quadrupole_coupling_size_MHz": 0.195, "highest_NQR_line_MHz": 0.147}, "Ga": {"Vzz_1e21_V_per_m2": -14.3, "asymmetry": 0.21, "isotope": "69Ga", "quadrupole_coupling_size_MHz": 59.1, "highest_NQR_line_MHz": 29.8}, "C1": {"Vzz_1e21_V_per_m2": 0.49, "asymmetry": 0.43}, "C2": {"Vzz_1e21_V_per_m2": -0.44, "asymmetry": 0.25}, "C3": {"Vzz_1e21_V_per_m2": 2.72, "asymmetry": 0.23}, "C4": {"Vzz_1e21_V_per_m2": 0.62, "asymmetry": 0.86}, "C5": {"Vzz_1e21_V_per_m2": 0.63, "asymmetry": 0.43}, "C6": {"Vzz_1e21_V_per_m2": 0.58, "asymmetry": 0.72}, "C7": {"Vzz_1e21_V_per_m2": 2.8, "asymmetry": 0.27}, "C8": {"Vzz_1e21_V_per_m2": 0.55, "asymmetry": 0.19}, "Cl": {"Vzz_1e21_V_per_m2": 14.7, "asymmetry": 0.01, "Vzz_axis": "towards a neighbouring Ga", "isotope": "35Cl", "quadrupole_coupling_size_MHz": 29.0, "highest_NQR_line_MHz": 14.5}}}, "ground_state": {"method": "r²SCAN+rVV10", "program": "dft", "energy_above_hull_meV_per_atom": 75, "magnetic_order": "none"}, "notes_on_the_results": {"notes": ["By Löwdin's projections, Cl's p orbital along the axis of Vzz holds 1.66 electrons, and the two across it 1.92 each on average. These counts move charge from anions to cations, so they compare only between sites with like neighbours, and to about 0.03 electron. In our tests such counts followed large changes of a gradient, but not always those of about 10%.", "Where the asymmetry is near 1, Vzz's sign and axis say little.", "The remaining notes are on the crystal's structure and ground state.", "Its volume ends 6% smaller than in the measured structure from which it began. The calculation leaves out thermal and zero-point expansion."]}, "run_times": {"this_property": ["r²SCAN+rVV10 single point with electric field gradients (60 atoms, 80 k-points): 24 s on 16 vCPUs (Intel Xeon).", "r²SCAN+rVV10 single point (60 atoms, 80 k-points): 18 s on 16 vCPUs (AMD EPYC).", "Together these used 11 vCPU-minutes."]}}